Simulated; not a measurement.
{"material": "amorphous Ge₀.₆Si₀.₄O₂ on InGaP₂", "family": "amorphous insulators on silicon, germanium and other cubic channels", "design": {"channel": "InGaP2", "host": "Ge", "guest": "Si", "share": 0.4, "nitrogen": 0}, "what": "one periodic stack of amorphous Ge₀.₆Si₀.₄O₂ and InGaP₂(001), with two interfaces", "formula": "Ga24In24Ge30O112P40Si20", "method": "A stack is periodic, with two abrupt interfaces on InGaP₂(001), and has no native oxide, interlayer, hydrogen or fixed charge. Both of the channel's faces end in Ga and In. The insulator has just enough extra anions to take the electrons of the faces' cut bonds. The channel is an unstrained, ordered cell of eight atoms, and not a random alloy. The insulator was melted and quenched between the faces by the learned potential PET-MAD, with every mass set to 25 u, under restraints that keep the channel whole, its back bonds free of anions, the anions apart and the film unpolarised. Then r²SCAN relaxed it for up to about eight steps at one k-point, with the channel's inner planes held, and lined up the two sides by the potentials at their atoms. The insulator's edges are medians over 6 cells of the glass alone, which PET-MAD quenched and r²SCAN relaxed. They are from PBE0 with 1/ε∞ of exact exchange, in one snapshot of PET-MAD's zero-point and 300 K vibrations. The channel's edges are HSE06's at r²SCAN's lattice, with the valence edge raised as spin–orbit coupling raises r²SCAN's. The code is our DFT code, but for the channel's lattice and spin–orbit shift and the glass's ε∞, which are VASP's.", "check_against_measurements": {"summary": "This method failed its check, against internal photoemission from one group on 12 channels and photoemission from seven groups on silicon. Between channels, a change in the insulator's conduction edge over the channel's valence edge was 0.68 eV off (root mean square), where 0.5 was allowed and predicting no change gives 0.70. A change of insulator was 0.69 eV off for electrons, against 0.64, and 0.87 for holes, against 0.92. Without silica, both were about twice as far off as predicting no change. Against internal photoemission, the conduction edges of insulators other than silica lay 0.5 eV too low on silicon, on average, and 0.5 eV too high on germanium. Barriers for holes were 0.7 eV too high on average, and Al₂O₃'s and HfO₂'s on silicon 0.9 to 2.3 eV too high. Nine of the alloy channels weren't compared, SiGe among them. The channel's gap, which the barrier for electrons subtracts, is unchecked, as are the density, the permittivity and the bonds.", "properties": {}}, "caveats": ["The potential feels no long-range field, and it sets where the ions near the interface end up, and so the interface's dipole. Melting eight pairs again in r²SCAN moved their mean barriers by up to 0.7 eV, and the standard errors leave that out.", "A stack has a gap if r²SCAN gives it over 0.3 eV at its one k-point. The others are averaged in, and the mean is unsound if they are the majority.", "By our own rule, a cell is partly crystallised if its cations' strongest Bragg peak is over half a perfect crystal's. Glassy ones have 0.15 to 0.4 of it, and some lie between.", "The hybrid's gaps of these glasses can miss those of real films by about 2 eV either way. Silica's is 9.9 eV against a measured 8.9 (Afanas'ev and Stesmans, 2000)."], "this_stack": {"electron_barrier_ev": 1.947, "hole_barrier_ev": 4.114, "r2scan_gap_at_one_k_point_ev": 0.119}, "mean_of_all_stacks": {"electron_barrier_ev": 2.115, "hole_barrier_ev": 3.945, "percent_with_a_gap": 50.0}, "partly_crystallised": false, "strongest_bragg_peak_of_the_cations": 0.167, "mean_atom_of_the_channel_faces": {"bonds_to_insulator_anions": 2.688, "bonds_to_insulator_cations": 0.25, "bonds_along_the_face": 0.0, "share_with_under_four_bonds": 0.0}, "largest_force_left_ev_angstrom": 0.357, "quench_ps": 13.8, "structure_from_learned_potential": {"lattice_angstrom": [[11.355, 0.0, 0.0], [0.0, 11.355, 0.0], [0.0, 0.0, 34.418]], "sites_fractional": [["Ga", 0.9811, 0.9919, 0.4091], ["In", 0.2974, 0.2964, 0.4192], ["Ga", 0.9926, 0.4601, 0.4147], ["In", 0.2661, 0.7563, 0.4058], ["Ga", 0.5149, 0.9762, 0.4112], ["In", 0.7272, 0.2455, 0.4204], ["Ga", 0.5262, 0.525, 0.4045], ["In", 0.7653, 0.7511, 0.4107], ["P", 0.1246, 0.361, 0.3734], ["P", 0.3968, 0.1348, 0.3763], ["P", 0.1058, 0.8669, 0.3697], ["P", 0.3911, 0.6289, 0.3656], ["P", 0.62, 0.3734, 0.3704], ["P", 0.8806, 0.1358, 0.3717], ["P", 0.6227, 0.8655, 0.3655], ["P", 0.8961, 0.6129, 0.3741], ["Ga", 0.0016, 0.2465, 0.3302], ["In", 0.252, 0.0081, 0.3334], ["Ga", 0.999, 0.7426, 0.3291], ["In", 0.2446, 0.4959, 0.3299], ["Ga", 0.5005, 0.2513, 0.3301], ["In", 0.7543, 0.0057, 0.3296], ["Ga", 0.5034, 0.7543, 0.3259], ["In", 0.7542, 0.5018, 0.3303], ["P", 0.1144, 0.125, 0.2887], ["P", 0.3856, 0.375, 0.2887], ["P", 0.1144, 0.625, 0.2887], ["P", 0.3856, 0.875, 0.2887], ["P", 0.6144, 0.125, 0.2887], ["P", 0.8856, 0.375, 0.2887], ["P", 0.6144, 0.625, 0.2887], ["P", 0.8856, 0.875, 0.2887], ["Ga", 0.0, 0.0, 0.2474], ["In", 0.25, 0.25, 0.2474], ["Ga", 0.0, 0.5, 0.2474], ["In", 0.25, 0.75, 0.2474], ["Ga", 0.5, 0.0, 0.2474], ["In", 0.75, 0.25, 0.2474], ["Ga", 0.5, 0.5, 0.2474], ["In", 0.75, 0.75, 0.2474], ["P", 0.1144, 0.375, 0.2062], ["P", 0.3856, 0.125, 0.2062], ["P", 0.1144, 0.875, 0.2062], ["P", 0.3856, 0.625, 0.2062], ["P", 0.6144, 0.375, 0.2062], ["P", 0.8856, 0.125, 0.2062], ["P", 0.6144, 0.875, 0.2062], ["P", 0.8856, 0.625, 0.2062], ["Ga", 0.0, 0.25, 0.165], ["In", 0.25, 0.0, 0.165], ["Ga", 0.0, 0.75, 0.165], ["In", 0.25, 0.5, 0.165], ["Ga", 0.5, 0.25, 0.165], ["In", 0.75, 0.0, 0.165], ["Ga", 0.5, 0.75, 0.165], ["In", 0.75, 0.5, 0.165], ["P", 0.1144, 0.125, 0.1237], ["P", 0.3856, 0.375, 0.1237], ["P", 0.1144, 0.625, 0.1237], ["P", 0.3856, 0.875, 0.1237], ["P", 0.6144, 0.125, 0.1237], ["P", 0.8856, 0.375, 0.1237], ["P", 0.6144, 0.625, 0.1237], ["P", 0.8856, 0.875, 0.1237], ["Ga", 0.0039, 0.9984, 0.0805], ["In", 0.2522, 0.2483, 0.0793], ["Ga", 0.0037, 0.4931, 0.0837], ["In", 0.2522, 0.7493, 0.0814], ["Ga", 0.5104, 0.9939, 0.0827], ["In", 0.7599, 0.2407, 0.079], ["Ga", 0.4953, 0.5073, 0.0845], ["In", 0.7563, 0.7446, 0.0813], ["P", 0.1236, 0.3897, 0.0399], ["P", 0.4023, 0.1221, 0.0408], ["P", 0.1261, 0.8825, 0.0411], ["P", 0.3887, 0.6237, 0.0408], ["P", 0.6191, 0.3879, 0.047], ["P", 0.9052, 0.1279, 0.0328], ["P", 0.6394, 0.8891, 0.0433], ["P", 0.8892, 0.6076, 0.0435], ["Ga", 0.0504, 0.2555, 0.9899], ["In", 0.2957, 0.9994, 0.9913], ["Ga", 0.0038, 0.7455, 0.0073], ["In", 0.2372, 0.5269, 0.9896], ["Ga", 0.4953, 0.2843, 0.006], ["In", 0.7999, 0.9819, 0.9866], ["Ga", 0.527, 0.7474, 0.0073], ["In", 0.7474, 0.4922, 0.9977], ["O", 0.2667, 0.5683, 0.6926], ["O", 0.4397, 0.7385, 0.8248], ["O", 0.7255, 0.8681, 0.665], ["Ge", 0.9184, 0.2434, 0.481], ["Ge", 0.0607, 0.5413, 0.4982], ["Si", 0.703, 0.6264, 0.7238], ["O", 0.6633, 0.5478, 0.506], ["O", 0.2399, 0.8438, 0.6926], ["O", 0.6324, 0.0771, 0.4327], ["O", 0.6265, 0.5907, 0.6856], ["Si", 0.1682, 0.294, 0.508], ["Si", 0.9451, 0.6128, 0.6795], ["O", 0.6345, 0.3268, 0.4654], ["Ge", 0.8111, 0.5566, 0.5984], ["O", 0.3565, 0.9202, 0.4271], ["O", 0.704, 0.0208, 0.7291], ["O", 0.6803, 0.8679, 0.9532], ["O", 0.5999, 0.7625, 0.5264], ["O", 0.7591, 0.2016, 0.6797], ["O", 0.2879, 0.8172, 0.9014], ["Ge", 0.1275, 0.7895, 0.6465], ["O", 0.0837, 0.6831, 0.5194], ["O", 0.6598, 0.335, 0.5503], ["Si", 0.3329, 0.9494, 0.5401], ["Ge", 0.0649, 0.6569, 0.9191], ["Ge", 0.1191, 0.24, 0.6691], ["O", 0.9414, 0.1117, 0.8619], ["O", 0.265, 0.5897, 0.5007], ["Ge", 0.75, 0.8824, 0.715], ["O", 0.6383, 0.0807, 0.9573], ["O", 0.8167, 0.6648, 0.5617], ["O", 0.4609, 0.4368, 0.5157], ["Si", 0.6491, 0.2084, 0.7934], ["O", 0.2862, 0.8116, 0.537], ["Ge", 0.6782, 0.4869, 0.8073], ["O", 0.678, 0.763, 0.7373], ["Si", 0.2614, 0.2859, 0.9543], ["O", 0.5375, 0.1382, 0.6925], ["O", 0.2369, 0.7018, 0.6244], ["O", 0.0493, 0.546, 0.829], ["O", 0.3523, 0.7343, 0.7569], ["O", 0.3635, 0.3454, 0.9815], ["O", 0.2066, 0.7969, 0.4656], ["Ge", 0.1549, 0.4845, 0.7126], ["Ge", 0.7995, 0.6197, 0.5138], ["O", 0.0065, 0.7425, 0.7729], ["O", 0.4723, 0.9653, 0.5371], ["O", 0.3119, 0.2434, 0.9124], ["O", 0.2179, 0.2297, 0.5465], ["O", 0.452, 0.6719, 0.4733], ["Ge", 0.6158, 0.9082, 0.5409], ["Ge", 0.7327, 0.9907, 0.4618], ["O", 0.5784, 0.9344, 0.8215], ["O", 0.8674, 0.804, 0.9859], ["O", 0.0382, 0.7216, 0.6811], ["Si", 0.3158, 0.6771, 0.9127], ["Ge", 0.8511, 0.0281, 0.8317], ["O", 0.6279, 0.6288, 0.4293], ["O", 0.0904, 0.5386, 0.4482], ["Si", 0.5171, 0.661, 0.8538], ["O", 0.4506, 0.5426, 0.6329], ["O", 0.3342, 0.647, 0.9577], ["O", 0.3125, 0.0677, 0.6902], ["O", 0.0253, 0.8221, 0.6059], ["O", 0.6613, 0.3366, 0.8138], ["O", 0.2711, 0.3145, 0.4768], ["Si", 0.4084, 0.1433, 0.901], ["Si", 0.7944, 0.3102, 0.5641], ["O", 0.6743, 0.5361, 0.7589], ["Ge", 0.0039, 0.9715, 0.6157], ["O", 0.1935, 0.1743, 0.9761], ["O", 0.378, 0.0849, 0.8596], ["O", 0.4095, 0.0517, 0.9382], ["O", 0.9137, 0.374, 0.8793], ["O", 0.4013, 0.4617, 0.4352], ["O", 0.1202, 0.9517, 0.652], ["O", 0.1142, 0.9408, 0.7462], ["O", 0.6036, 0.305, 0.966], ["O", 0.1157, 0.027, 0.4389], ["O", 0.6322, 0.741, 0.8643], ["Si", 0.6365, 0.2084, 0.9339], ["Ge", 0.3762, 0.8074, 0.7146], ["O", 0.788, 0.2165, 0.5989], ["Ge", 0.1905, 0.1361, 0.5848], ["O", 0.864, 0.4284, 0.5775], ["Si", 0.334, 0.7901, 0.8], ["O", 0.8585, 0.408, 0.9579], ["O", 0.1802, 0.9006, 0.9624], ["O", 0.8851, 0.0311, 0.6398], ["O", 0.4557, 0.8692, 0.9766], ["Ge", 0.3955, 0.529, 0.4822], ["O", 0.8468, 0.9151, 0.4334], ["O", 0.488, 0.9618, 0.6456], ["O", 0.6646, 0.933, 0.5881], ["O", 0.517, 0.15, 0.7971], ["O", 0.1094, 0.4171, 0.5229], ["O", 0.6716, 0.5187, 0.6149], ["O", 0.3449, 0.9343, 0.7992], ["O", 0.434, 0.633, 0.8904], ["Ge", 0.61, 0.8749, 0.6318], ["Si", 0.9908, 0.8819, 0.7609], ["O", 0.0568, 0.8051, 0.9061], ["O", 0.5401, 0.2003, 0.8992], ["O", 0.9816, 0.2752, 0.6476], ["O", 0.6112, 0.8659, 0.452], ["O", 0.8399, 0.6253, 0.7104], ["O", 0.2117, 0.209, 0.6287], ["O", 0.9369, 0.5998, 0.8992], ["O", 0.9, 0.8831, 0.7242], ["Ge", 0.8583, 0.1841, 0.6422], ["O", 0.5596, 0.5407, 0.8336], ["Ge", 0.61, 0.3996, 0.5078], ["O", 0.7175, 0.9885, 0.5124], ["O", 0.467, 0.9295, 0.7208], ["O", 0.8963, 0.3461, 0.4417], ["Ge", 0.9923, 0.0781, 0.9089], ["O", 0.9073, 0.5231, 0.4988], ["O", 0.6471, 0.6514, 0.9838], ["O", 0.2832, 0.0128, 0.5788], ["O", 0.7768, 0.9222, 0.8595], ["O", 0.1918, 0.3408, 0.699], ["O", 0.0857, 0.1235, 0.6998], ["O", 0.8345, 0.1287, 0.4603], ["O", 0.7519, 0.124, 0.81], ["O", 0.1536, 0.5308, 0.7607], ["O", 0.16, 0.3863, 0.9536], ["O", 0.197, 0.6034, 0.8991], ["Ge", 0.1038, 0.6404, 0.7933], ["Si", 0.6396, 0.8837, 0.8607], ["Si", 0.1693, 0.8891, 0.9165], ["Ge", 0.4546, 0.026, 0.82], ["O", 0.8088, 0.5411, 0.8269], ["Si", 0.4497, 0.0284, 0.6863], ["O", 0.067, 0.2159, 0.4858], ["O", 0.9856, 0.226, 0.9345], ["O", 0.8675, 0.2611, 0.5274], ["Si", 0.2169, 0.7242, 0.5081], ["Ge", 0.3404, 0.6277, 0.6539], ["O", 0.5559, 0.9406, 0.8937], ["O", 0.2759, 0.0162, 0.502], ["Ge", 0.1754, 0.9958, 0.702], ["Si", 0.8769, 0.3212, 0.9216], ["O", 0.7723, 0.7255, 0.4773], ["O", 0.5853, 0.728, 0.6199], ["Si", 0.5829, 0.5989, 0.6407], ["O", 0.0171, 0.4955, 0.691], ["O", 0.9044, 0.9964, 0.9374], ["O", 0.7622, 0.2378, 0.9145], ["Si", 0.6689, 0.1483, 0.7112], ["O", 0.2103, 0.7328, 0.8145], ["O", 0.0474, 0.0754, 0.5811], ["O", 0.8994, 0.6054, 0.6354], ["O", 0.0753, 0.6413, 0.9704], ["Ge", 0.6026, 0.7185, 0.4759], ["Ge", 0.5459, 0.9523, 0.9444], ["O", 0.9359, 0.9557, 0.7969], ["Ge", 0.7606, 0.7277, 0.9504], ["O", 0.1345, 0.0198, 0.8989], ["Ge", 0.2348, 0.9557, 0.4583], ["Ge", 0.927, 0.5129, 0.8576], ["O", 0.6688, 0.2366, 0.7476], ["O", 0.4368, 0.7258, 0.6774]]}, "structure_after_r2scan": {"lattice_angstrom": [[11.355, 0.0, 0.0], [0.0, 11.355, 0.0], [0.0, 0.0, 34.418]], "sites_fractional": [["Ga", 0.9732, 0.9937, 0.4093], ["In", 0.2892, 0.2997, 0.4219], ["Ga", 0.9882, 0.4626, 0.4152], ["In", 0.2649, 0.7619, 0.4084], ["Ga", 0.5079, 0.9827, 0.4123], ["In", 0.7212, 0.2507, 0.421], ["Ga", 0.5161, 0.5294, 0.4051], ["In", 0.7608, 0.7531, 0.4112], ["P", 0.1207, 0.3609, 0.3744], ["P", 0.3908, 0.1386, 0.3773], ["P", 0.1014, 0.8669, 0.3708], ["P", 0.3852, 0.6348, 0.3658], ["P", 0.6133, 0.3771, 0.3713], ["P", 0.8759, 0.1394, 0.3724], ["P", 0.6182, 0.8687, 0.3668], ["P", 0.8925, 0.6144, 0.3748], ["Ga", 0.0002, 0.2458, 0.3304], ["In", 0.2499, 0.0068, 0.3341], ["Ga", 0.9976, 0.742, 0.3293], ["In", 0.2432, 0.4953, 0.3306], ["Ga", 0.4987, 0.2508, 0.3305], ["In", 0.7531, 0.0054, 0.33], ["Ga", 0.5037, 0.755, 0.3262], ["In", 0.752, 0.5008, 0.3308], ["P", 0.1144, 0.125, 0.2887], ["P", 0.3856, 0.375, 0.2887], ["P", 0.1144, 0.625, 0.2887], ["P", 0.3856, 0.875, 0.2887], ["P", 0.6144, 0.125, 0.2887], ["P", 0.8856, 0.375, 0.2887], ["P", 0.6144, 0.625, 0.2887], ["P", 0.8856, 0.875, 0.2887], ["Ga", 0.0, 0.0, 0.2474], ["In", 0.25, 0.25, 0.2474], ["Ga", 0.0, 0.5, 0.2474], ["In", 0.25, 0.75, 0.2474], ["Ga", 0.5, 0.0, 0.2474], ["In", 0.75, 0.25, 0.2474], ["Ga", 0.5, 0.5, 0.2474], ["In", 0.75, 0.75, 0.2474], ["P", 0.1144, 0.375, 0.2062], ["P", 0.3856, 0.125, 0.2062], ["P", 0.1144, 0.875, 0.2062], ["P", 0.3856, 0.625, 0.2062], ["P", 0.6144, 0.375, 0.2062], ["P", 0.8856, 0.125, 0.2062], ["P", 0.6144, 0.875, 0.2062], ["P", 0.8856, 0.625, 0.2062], ["Ga", 0.0, 0.25, 0.165], ["In", 0.25, 0.0, 0.165], ["Ga", 0.0, 0.75, 0.165], ["In", 0.25, 0.5, 0.165], ["Ga", 0.5, 0.25, 0.165], ["In", 0.75, 0.0, 0.165], ["Ga", 0.5, 0.75, 0.165], ["In", 0.75, 0.5, 0.165], ["P", 0.1144, 0.125, 0.1237], ["P", 0.3856, 0.375, 0.1237], ["P", 0.1144, 0.625, 0.1237], ["P", 0.3856, 0.875, 0.1237], ["P", 0.6144, 0.125, 0.1237], ["P", 0.8856, 0.375, 0.1237], ["P", 0.6144, 0.625, 0.1237], ["P", 0.8856, 0.875, 0.1237], ["Ga", 0.9982, 0.0049, 0.0788], ["In", 0.2485, 0.2512, 0.0807], ["Ga", 0.0006, 0.4947, 0.0843], ["In", 0.2558, 0.7481, 0.0805], ["Ga", 0.5082, 0.996, 0.083], ["In", 0.7586, 0.2417, 0.0793], ["Ga", 0.494, 0.5085, 0.0849], ["In", 0.7526, 0.7462, 0.0827], ["P", 0.115, 0.386, 0.041], ["P", 0.3945, 0.1218, 0.0417], ["P", 0.0945, 0.8532, 0.0414], ["P", 0.386, 0.619, 0.0397], ["P", 0.6078, 0.3807, 0.0476], ["P", 0.8974, 0.128, 0.0311], ["P", 0.6341, 0.8864, 0.0429], ["P", 0.8659, 0.5919, 0.0454], ["Ga", 0.0401, 0.258, 0.9895], ["In", 0.2964, 0.0098, 0.9894], ["Ga", 0.9735, 0.7187, 0.007], ["In", 0.2227, 0.5179, 0.9918], ["Ga", 0.4813, 0.284, 0.0058], ["In", 0.7832, 0.9755, 0.9879], ["Ga", 0.5195, 0.7485, 0.0071], ["In", 0.7246, 0.4825, 0.9961], ["O", 0.2442, 0.5087, 0.6864], ["O", 0.3875, 0.7507, 0.8329], ["O", 0.6891, 0.8803, 0.6652], ["Ge", 0.9099, 0.2478, 0.4825], ["Ge", 0.0504, 0.5468, 0.4982], ["Si", 0.6802, 0.6208, 0.7221], ["O", 0.653, 0.5509, 0.5058], ["O", 0.2164, 0.8317, 0.6944], ["O", 0.6264, 0.084, 0.4329], ["O", 0.6141, 0.5838, 0.6821], ["Si", 0.1572, 0.2993, 0.5109], ["Si", 0.9161, 0.6146, 0.6779], ["O", 0.6223, 0.332, 0.4652], ["Ge", 0.7869, 0.5615, 0.5965], ["O", 0.3467, 0.9276, 0.4297], ["O", 0.6685, 0.0136, 0.7338], ["O", 0.662, 0.8629, 0.9521], ["O", 0.5829, 0.7671, 0.5256], ["O", 0.7254, 0.1736, 0.6777], ["O", 0.2621, 0.8207, 0.9094], ["Ge", 0.1069, 0.7796, 0.6455], ["O", 0.0702, 0.6877, 0.5202], ["O", 0.645, 0.3377, 0.55], ["Si", 0.315, 0.9592, 0.5414], ["Ge", 0.0449, 0.6497, 0.9202], ["Ge", 0.0806, 0.2278, 0.6731], ["O", 0.9228, 0.1029, 0.8616], ["O", 0.2566, 0.5986, 0.5038], ["Ge", 0.7152, 0.8805, 0.7149], ["O", 0.6208, 0.0782, 0.9567], ["O", 0.8057, 0.6672, 0.5599], ["O", 0.4501, 0.4467, 0.5163], ["Si", 0.6167, 0.2116, 0.7928], ["O", 0.2671, 0.8213, 0.5398], ["Ge", 0.6387, 0.4911, 0.8068], ["O", 0.6484, 0.7558, 0.7352], ["Si", 0.247, 0.2847, 0.9537], ["O", 0.5045, 0.1298, 0.6959], ["O", 0.2167, 0.6868, 0.6274], ["O", 0.0077, 0.5382, 0.8226], ["O", 0.3276, 0.731, 0.7616], ["O", 0.3491, 0.3456, 0.9809], ["O", 0.195, 0.8037, 0.4678], ["Ge", 0.1157, 0.4754, 0.7111], ["Ge", 0.7874, 0.6244, 0.5117], ["O", 0.9539, 0.7487, 0.777], ["O", 0.4541, 0.9716, 0.5356], ["O", 0.2965, 0.2437, 0.9118], ["O", 0.2012, 0.2426, 0.5517], ["O", 0.437, 0.6814, 0.4712], ["Ge", 0.5964, 0.9131, 0.5399], ["Ge", 0.7242, 0.9976, 0.4626], ["O", 0.5461, 0.9331, 0.8188], ["O", 0.8481, 0.7923, 0.9836], ["O", 0.0125, 0.7206, 0.6805], ["Si", 0.2937, 0.6789, 0.9157], ["Ge", 0.8217, 0.0344, 0.8307], ["O", 0.6172, 0.6363, 0.4295], ["O", 0.0863, 0.542, 0.4487], ["Si", 0.481, 0.6671, 0.854], ["O", 0.4292, 0.5347, 0.6327], ["O", 0.3069, 0.645, 0.9604], ["O", 0.2816, 0.0588, 0.695], ["O", 0.0128, 0.8143, 0.6035], ["O", 0.6142, 0.3418, 0.812], ["O", 0.2618, 0.3147, 0.4799], ["Si", 0.3913, 0.1436, 0.8997], ["Si", 0.7777, 0.3112, 0.5648], ["O", 0.6485, 0.5337, 0.7579], ["Ge", 0.99, 0.9636, 0.6137], ["O", 0.1837, 0.1732, 0.9767], ["O", 0.3564, 0.0855, 0.8588], ["O", 0.3936, 0.0511, 0.9368], ["O", 0.897, 0.3751, 0.8793], ["O", 0.39, 0.4674, 0.4364], ["O", 0.1035, 0.9409, 0.6512], ["O", 0.0829, 0.9248, 0.7464], ["O", 0.5889, 0.3035, 0.9654], ["O", 0.103, 0.0324, 0.4401], ["O", 0.6019, 0.7417, 0.8605], ["Si", 0.6202, 0.2059, 0.9332], ["Ge", 0.35, 0.7951, 0.7174], ["O", 0.7653, 0.2112, 0.5978], ["Ge", 0.1737, 0.1421, 0.5879], ["O", 0.8443, 0.4275, 0.5818], ["Si", 0.2928, 0.7948, 0.802], ["O", 0.8441, 0.4055, 0.9576], ["O", 0.1614, 0.9073, 0.9729], ["O", 0.8646, 0.0166, 0.6358], ["O", 0.4429, 0.8708, 0.9766], ["Ge", 0.384, 0.5386, 0.4828], ["O", 0.8372, 0.9199, 0.4344], ["O", 0.4505, 0.9594, 0.6463], ["O", 0.6349, 0.9341, 0.5886], ["O", 0.4862, 0.149, 0.7945], ["O", 0.0975, 0.4241, 0.5238], ["O", 0.6424, 0.5302, 0.6084], ["O", 0.3082, 0.9386, 0.7985], ["O", 0.4153, 0.6378, 0.8945], ["Ge", 0.5753, 0.8786, 0.6315], ["Si", 0.952, 0.8839, 0.76], ["O", 0.0328, 0.8027, 0.9175], ["O", 0.5237, 0.1985, 0.8985], ["O", 0.9458, 0.2619, 0.6504], ["O", 0.5956, 0.8775, 0.4533], ["O", 0.8206, 0.6199, 0.7125], ["O", 0.1816, 0.2086, 0.6338], ["O", 0.9178, 0.6067, 0.8958], ["O", 0.8663, 0.8816, 0.7221], ["Ge", 0.8288, 0.1668, 0.6409], ["O", 0.5147, 0.5521, 0.8289], ["Ge", 0.5974, 0.4045, 0.5076], ["O", 0.7031, 0.9931, 0.5135], ["O", 0.4429, 0.9164, 0.7208], ["O", 0.8911, 0.3484, 0.4426], ["Ge", 0.9672, 0.075, 0.9096], ["O", 0.8968, 0.5292, 0.4972], ["O", 0.6314, 0.6447, 0.9819], ["O", 0.2724, 0.0242, 0.5809], ["O", 0.7492, 0.921, 0.8556], ["O", 0.1248, 0.3218, 0.7109], ["O", 0.049, 0.1022, 0.6997], ["O", 0.8255, 0.1331, 0.4626], ["O", 0.7189, 0.1373, 0.8148], ["O", 0.1177, 0.5592, 0.7534], ["O", 0.1415, 0.3807, 0.9537], ["O", 0.1777, 0.607, 0.8984], ["Ge", 0.0605, 0.6471, 0.791], ["Si", 0.6121, 0.8839, 0.8572], ["Si", 0.1439, 0.8879, 0.9264], ["Ge", 0.4237, 0.0263, 0.8176], ["O", 0.762, 0.5375, 0.833], ["Si", 0.4177, 0.0201, 0.6884], ["O", 0.0571, 0.2179, 0.4896], ["O", 0.9679, 0.2227, 0.9338], ["O", 0.8571, 0.2696, 0.5287], ["Si", 0.2033, 0.7315, 0.5101], ["Ge", 0.3155, 0.6058, 0.6567], ["O", 0.5358, 0.9404, 0.8921], ["O", 0.2539, 0.0252, 0.5041], ["Ge", 0.1464, 0.981, 0.7027], ["Si", 0.8608, 0.3187, 0.9211], ["O", 0.7588, 0.7341, 0.4771], ["O", 0.5426, 0.7323, 0.6228], ["Si", 0.5576, 0.5982, 0.6387], ["O", 0.99, 0.4943, 0.6829], ["O", 0.8725, 0.9959, 0.9365], ["O", 0.7456, 0.2362, 0.9138], ["Si", 0.6383, 0.138, 0.7125], ["O", 0.1647, 0.7402, 0.8134], ["O", 0.0351, 0.0731, 0.5815], ["O", 0.8558, 0.6222, 0.636], ["O", 0.0514, 0.6206, 0.9709], ["Ge", 0.5878, 0.7292, 0.4745], ["Ge", 0.5312, 0.9504, 0.9426], ["O", 0.8994, 0.9734, 0.7923], ["Ge", 0.7401, 0.7243, 0.9481], ["O", 0.1111, 0.0153, 0.9065], ["Ge", 0.2221, 0.9622, 0.4597], ["Ge", 0.8957, 0.5125, 0.8563], ["O", 0.6473, 0.2331, 0.7471], ["O", 0.4063, 0.6926, 0.6861]]}, "definitions": "The barrier for holes is the channel's valence edge less the insulator's, and that for electrons is the insulator's conduction edge less the channel's. By our own rule, the glass's valence edge passes over one filled level for every 20 anions, which in oxides usually puts it 0.2 to 0.7 eV under the highest, and with nitrogen can put it further. Its conduction edge passes over up to as many empty levels that are spread over fewer than ten atoms.", "run_times": ["r²SCAN and HSE06 on the channel's crystal in our DFT code (8 atoms): 85 s on 16 vCPUs (Intel Xeon).", "melt, quench and vibrations of the glass with PET-MAD, 6 runs (114 atoms): 2,387 to 2,602 s each on 4 vCPUs (AMD EPYC).", "r²SCAN relaxation of the glass in our DFT code, 6 runs (114 atoms): 89 to 183 s each on 16 vCPUs (AMD EPYC).", "levels of the glass in our DFT code, once with HSE06 and twice with dielectric-dependent PBE0, 6 runs (114 atoms): 333 to 648 s each on 16 vCPUs (AMD EPYC, Intel Xeon).", "melt and quench of the insulator on the channel with PET-MAD, 10 runs (250 atoms): 552 to 1,402 s each on 16 vCPUs (AMD EPYC, Intel Xeon).", "r²SCAN relaxation of the stack in our DFT code, 10 runs (250 atoms): 183 to 665 s each on 16 vCPUs (AMD EPYC, Intel Xeon)."]}